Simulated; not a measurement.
{"formula": "SrPtSn3", "space_group": "I4mm", "property": "plasma frequency and Fermi velocity", "method": {"name": "r²SCAN", "program": "The DFT code and BoltzTraP2 26.3.1", "known_error": "In our tests on 28 metals, its plasma frequencies missed the measured ones by 13% in the median and were mostly too high, most of all in the magnets Fe and FeSn, at 1.7 and 2.6 times the measured."}, "notes": ["BoltzTraP2 interpolated the bands from 380 irreducible k-points. The sums over the Fermi surface are at 300 K, without spin–orbit coupling. The plasma frequency is Drude's, unscreened. All electrons are taken to have one mean free path λ, which isn't calculated. Correlations that make electrons heavier are left out."], "values": {"plasma_frequency_eV": 4.09, "rms_fermi_velocity_1e5_m_per_s": 7.02, "resistivity_times_mean_free_path_1e-16_ohm_m2": 22.5, "lowest_plasma_frequency_eV": 3.81, "highest_plasma_frequency_eV": 4.22, "resistivity_times_mean_free_path_along_best_axis_1e-16_ohm_m2": 22.0, "resistivity_times_mean_free_path_along_worst_axis_1e-16_ohm_m2": 23.7}, "structure": {"cell": {"a": 4.851, "c": 11.167}, "sites": [["Sr", "2a", 0, 0, 0], ["Pt", "2a", 0, 0, 0.3502], ["Sn", "2a", 0, 0, 0.5832], ["Sn", "4b", 0, 0.5, 0.2481]], "relaxed_in": "r²SCAN", "starting_structure": "a calculated one from the Alexandria database"}, "ground_state": {"method": "r²SCAN", "program": "dft", "energy_above_hull_meV_per_atom": 0, "magnetic_order": "none"}, "notes_on_the_results": {"notes": ["The plasma frequency is 4.22 eV in the ab plane and 3.81 along c, with a root mean square of 4.09. On their own k-mesh, these sums have 0.34 states per eV and atom at the Fermi level.", "The resistivity times λ is 22.0 × 10⁻¹⁶ Ω m² in the ab plane and 23.7 along c, with a harmonic mean of 22.5."]}, "run_times": {"this_property": ["r²SCAN single point with band energies, 4 runs (5 atoms, 400 k-points): from 26 s (bands at 153 k-points) to 68 s (bands at 320 k-points) on 4 vCPUs (AMD EPYC), summing to 2.8 min.", "r²SCAN single point with band energies (5 atoms, 400 k-points, bands at 380 k-points): 18 s on 16 vCPUs (AMD EPYC).", "BoltzTraP2, band interpolation and Boltzmann transport, 3 runs (5 atoms, 3 bands): from 7 s (66 irreducible k-points) to 8 s (380 irreducible k-points) on 4 vCPUs (Intel Xeon), summing to 22 s.", "Together these used 17 vCPU-minutes."]}}